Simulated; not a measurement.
{"formula": "Th2Al", "space_group": "I4/mcm", "property": "Bader charges", "method": {"name": "r²SCAN, with Bader's analysis of the density", "program": "our DFT code", "known_error": "In our tests on over 100 crystals, our DFT code's and VASP's mean charges of an element differed by 0.01 e in the median, and by about 0.3 e at most, in perchlorates, where our DFT code's match a calculation with all the electrons."}, "notes": ["A Bader charge is not an oxidation state: in a salt it's usually smaller, and in an alloy it also counts how the atoms share the space.", "Our own script averages the atoms' charges, and gives any maximum of the density on a bond between two like atoms of a non-metal or metalloid to those atoms.", "Electrons between the atoms, as in an electride, count as an atom's unless the density has a maximum there.", "The values leave out spin–orbit coupling."], "structure": {"cell": {"a": 7.733, "c": 5.665}, "sites": [["Th", "8h", 0.1582, 0.6582, 0], ["Al", "4a", 0, 0, 0.25]], "relaxed_in": "r²SCAN", "starting_structure": "a calculated one from the Materials Project"}, "values": {"mean_charges_e": {"Th": 0.47, "Al": -0.94}, "mean_basin_volumes_Å3": {"Th": 30.8, "Al": 23.2}}, "ground_state": {"method": "r²SCAN", "program": "our DFT code", "energy_above_hull_meV_per_atom": 0, "magnetic_order": "none"}, "run_times": {"this_property": ["Our DFT code, r²SCAN single point with Bader charges (6 atoms, 9×9×9 k-mesh): 13 s on 4 vCPUs (AMD EPYC)."]}}